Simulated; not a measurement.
{"formula": "LaNiC2", "space_group": "Amm2", "property": "sound speeds, the Debye temperature, and rough estimates of the thermal conductivity", "method": {"name": "Christoffel's equation for sound, starting from the crystal as relaxed in LAK", "program": "VASP 6.6.1", "run_in": "LAK", "by_quantity": ["Debye temperature, longitudinal speed of sound, transverse speed of sound: LAK, from the elastic constants"], "in_general": "The elastic constants, from strained cells in the ground state's own method, give the speeds and the Debye temperature. Cahill's model gives the conductivity of a glass, and Slack's formula a rough one for the crystal, with no scattering calculated and the anharmonicity guessed from Poisson's ratio. In our test on 51 measured crystals, with r²SCAN's elastic constants, Slack's was typically off by a factor of 2.6, either way. The ground state's own program gives the stresses. Our own scripts fit the elastic constants to them, and apply the published formulas."}, "structure": {"cell": {"a": 4.051, "b": 4.58, "c": 6.234}, "sites": [["La", "2a", 0, 0, 0], ["Ni", "2b", 0.5, 0, 0.3897], ["C", "4e", 0.5, 0.1482, 0.697]], "relaxed_in": "LAK", "starting_structure": "a calculated one from the Materials Project"}, "values": {"longitudinal_sound_speed_of_a_polycrystal_in_km/s": 6.01, "shear_sound_speed_of_a_polycrystal_in_km/s": 3.5, "Debye_mean_of_the_sound_speeds_in_km/s": 3.85, "highest_sound_speed_in_any_direction_in_km/s": 6.73, "lowest_sound_speed_in_any_direction_in_km/s": 3.16, "acoustic_impedance_of_a_polycrystal_in_MRayl": 38.3, "Debye_temperature_from_the_elastic_constants_in_K": 471, "least_lattice_thermal_conductivity_at_300_K_by_Cahill's_model_in_W/(m_K)": 1.05, "lattice_thermal_conductivity_at_300_K_by_Slack's_formula_in_W/(m_K)": null}, "notes_on_the_results": {"notes": ["Sound, from the elastic constants by VASP's LAK: in a polycrystal 6.01 km/s lengthwise and 3.50 in shear, from a bulk modulus of 126 GPa, a shear modulus of 77.8 GPa and a density of 6.36 g/cm³. Its acoustic impedance is 38.3 MRayl.", "The three waves' speeds in km/s are 5.34, 3.41 and 3.16 along a; 6.66, 4.06 and 3.16 along b; 6.05, 4.06 and 3.41 along c. Over all directions they range from 3.16 to 6.73.", "Debye temperature: 471 K, from a mean speed of 3.85 km/s, which is over the single crystal's directions and weights the slowest waves most.", "Cahill's model gives 1.05 W/(m K) at 300 K for the conductivity that its lattice would have as a glass, which is roughly the least that it could have.", "In LAK it is a metal, whose electrons carry and scatter heat, so Slack's estimate is left out."]}, "run_times": {"this_calculation": ["The learned potential PET-OMat, finite-difference Hessian to precondition DFT's relaxation, 6 runs (4 atoms): 10 to 12 s each on 4 vCPUs (AMD EPYC), summing to 64 s.", "VASP, LAK relaxation in a fixed cell for the elastic constants, 6 runs (4 atoms, 6,498 k-points): from 25 min (3 steps) to 44 min (4 steps) on 32 vCPUs, summing to 3.4 h.", "Together these used 108 vCPU-hours."]}}